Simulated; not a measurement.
{"formula": "AsSe2", "space_group": "C2", "property": "point defect", "of": {"defect": "Se vacancy", "site": ["Se", "4c", 0.0333, 0.2789, 0.932]}, "method": {"name": "HSE06 supercell at one k-point, with the atoms held where r²SCAN+rVV10 left them after a search in PBEsol, and corrected for its size", "program": "VASP 6.6.1, with our DFT code for the band gap and the permittivities, and pydefect 0.10.1 for the correction", "known_error": "Seven anion vacancies' levels were 0.5 eV from measured ones on average."}, "notes": ["Charges from +2 to −2 were calculated, in a supercell of 48 atoms whose images lie 9.9 Å apart. There, at one mean-value k-point, away from Γ, VASP relaxed 17 defect structures with PBEsol, and then, with r²SCAN+rVV10, the best at each charge that the defect held. A relaxation stops, often at its first step in the second functional, once it is predicted to gain under 4 meV more in the first or 8 meV in the second, and that gain is counted. One that runs out of steps may have up to 50 meV left. The size correction (after Kumagai and Oba) uses a static permittivity of 7.4 to 18.3 by axis. Of three sites it is on the one that is lowest at a charge of 0, by 0.56 and 0.61 eV in PBEsol. Its other charges were started only there, and on another site its levels may differ. Of the four sites that Se has, only three were calculated.", "The remaining notes are on the crystal's structure and ground state.", "The gap in r²SCAN+rVV10 is typically 20 to 30% too narrow, by our tests."], "caution": "Some of these results are doubtful; see the notes after them.", "values": {"host_band_gap_eV": 1.77, "stable_charges": [2, 0, -2], "further_charges_may_be_stable": true, "transition_levels": [{"charges": "+2/0", "above_valence_band_eV": 0.23, "below_conduction_band_eV": 1.54}, {"charges": "0/-2", "above_valence_band_eV": 1.44, "below_conduction_band_eV": 0.33}]}, "structure": {"cell": {"a": 15.449, "b": 4.167, "c": 11.925, "beta": 124.1}, "sites": [["As", "4c", 0.1322, 0, 0.4403], ["As", "4c", 0.1841, 0.9133, 0.059], ["Se", "4c", 0.0333, 0.2789, 0.932], ["Se", "4c", 0.0916, 0.3678, 0.5662], ["Se", "4c", 0.168, 0.7924, 0.8515], ["Se", "4c", 0.2039, 0.3793, 0.3512]], "relaxed_in": "r²SCAN+rVV10", "starting_structure": "a calculated one from the Alexandria database"}, "ground_state": {"method": "r²SCAN+rVV10", "program": "our DFT code", "energy_above_hull_meV_per_atom": 15, "magnetic_order": "none"}, "notes_on_the_results": {"notes": ["From another starting structure this defect rearranged the whole cell, so a lower form exists, its energies are upper limits, and its levels may be wrong.", "VASP then ran HSE06 on five of the defect's structures and on the perfect cell, with the atoms held. Those are the states that were stable in r²SCAN or might become so, and the hybrid hasn't tested any other charge. The valence-band top is the perfect cell's highest level, moved by r²SCAN's step from its k-point to the true top, and the gap of 1.8 eV is HSE06's by our DFT code.", "As the Fermi level rises through the gap, the defect's charge goes from +2 to 0, then −2. (+2/0) lies 0.23 eV above the valence-band top and 1.54 eV below the conduction-band bottom. It takes more than one electron at once (negative U), and there the charge +1 lies 0.25 eV higher. (0/−2) lies 1.44 eV above the valence-band top and 0.33 eV below the conduction-band bottom. It takes more than one electron at once, but there the charge −1 lies 0.02 eV higher, so near that a negative U isn't shown.", "Counting from the valence-band top, the study from r²SCAN+rVV10's energies, in the same gap, has (+2/0) at 0.07 eV; (0/−2) at 1.25 eV.", "At a charge of 0, its nearest Se (at first 2.36 Å away) moves about 0.55 Å inwards, and its nearest As (at first 2.47 Å away) moves about 0.6 Å outwards. At a charge of −2, its nearest Se (at first 2.36 Å away) moves about 0.45 Å inwards, and its nearest As (at first 2.47 Å away) moves about 0.25 Å outwards. At a charge of +2, its nearest Se (at first 2.36 Å away) moves about 0.6 Å outwards, and its nearest As (at first 2.47 Å away) moves about 0.4 Å outwards.", "That near the valence-band top, and at so high a charge, (+2/0) may not lie in the gap at all, given the error of the correction for the cell's size.", "The remark that a lower form exists rests on a run at a charge of −4, beyond the charges that were calculated here. So a further charge may be stable, but that doesn't show a lower form at any of these."]}, "run_times": {"this_property": ["Our DFT code, r²SCAN single point, 2 runs (12 atoms): 17 s (36 k-points) and 41 s (120 k-points) on 4 vCPUs (AMD EPYC).", "Our DFT code, r²SCAN single point with band energies (12 atoms, 36 k-points, bands at 84 k-points): 17 s on 16 vCPUs (AMD EPYC).", "Our DFT code, r²SCAN single point with band energies, 4 runs (12 atoms): from 14 s (36 k-points, bands at 15 k-points) to 25 s (81 k-points, bands at 4 k-points) on 4 vCPUs (AMD EPYC), summing to 78 s.", "Our DFT code, HSE06 single point with band energies (12 atoms, 54 k-points, bands at 6 k-points): 4.5 min on 16 vCPUs (AMD EPYC).", "Our DFT code, r²SCAN DFPT Γ-point phonons, permittivity and Born charges with their ground state (12 atoms, 80 k-points, further k-points of its own for the field's response): 1.8 min on 16 vCPUs (AMD EPYC).", "pydefect, finite-size charge corrections, 20 runs: 2 to 3 s each on 4 vCPUs (AMD EPYC), summing to 50 s.", "Its runs, timed or not, include those on the perfect crystal, and the semilocal search for the defect's structures."]}}